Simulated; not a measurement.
{"formula": "Sc3IrZn3Ge2", "space_group": "P-62m", "property": "electron–phonon coupling and superconductivity", "method": {"name": "Harmonic phonons and their coupling to the electrons by linear response in r²SCAN, without spin–orbit coupling, and then the isotropic Eliashberg equations, with an assumed μ* of 0.13, the conventional value (arXiv:cond-mat/9604124), which we take at the phonons' root mean square energy", "program": "dft", "known_error": "In our tests on 39 superconductors it gave 0.3 to 5.5 times the measured transition temperature, and typically 1.3 times, on 20 its λ was typically 1.5 times the value inferred from experiment, and a few metals that hardly superconduct, or don't, got transitions of up to 12 K."}, "notes": ["The mesh of phonons stands for a supercell 12 Å wide. The electrons' smearing of 0.4 eV, with which the phonons were calculated, can hide a weak charge-density wave. For the sums over the Fermi surface, the phonons and their coupling were interpolated onto a much denser mesh.", "Spin fluctuations are left out, and if they are strong here they would lower the transition, or remove it. Spin–orbit coupling is left out, which may matter with Ir.", "Our own script gets the gap at 0 K, which is Δ and not 2Δ, from the isotropic transition by Mitrović's fit, the coherence length from that gap, and the penetration depth from λ and the plasma energy, as means over directions for a crystal without defects."], "caution": "Some of these results are doubtful; see the notes after them.", "values": {"electron_phonon_coupling_lambda": 0.46, "lambda_by_the_element_that_moves": {"Sc": 0.11, "Ir": 0.11, "Zn": 0.16, "Ge": 0.09}, "three_lowest_branches_share_of_lambda_percent": 32, "most_strongly_coupled_share_of_the_zone_that_gives_half_of_lambda_percent": 44, "superconducting_temperature_K": 0.68, "superconducting_temperature_at_other_mu_star_K": {"0.10": 1.3, "0.16": 0.3}, "superconducting_temperature_anisotropic_K": 0.93, "superconducting_temperature_by_mcmillans_formula_K": 0.81, "superconducting_temperature_by_allen_and_dynes_formula_K": 0.82, "superconducting_gap_meV": 0.1, "london_penetration_depth_nm": 76, "coherence_length_nm": 510, "sommerfeld_coefficient_with_phonon_enhancement_mJ_per_K2_per_mol_of_formula_units": 15, "states_of_both_spins_at_fermi_level_per_eV_per_atom": 0.49, "plasma_energy_eV": 3.2, "root_mean_square_fermi_speed_1e6_m_per_s": 0.36, "coupling_weighted_logarithmic_mean_phonon_energy_meV": 14, "coupling_weighted_root_mean_square_phonon_energy_meV": 18, "lambda_times_mean_square_phonon_energy_meV2": 150, "phonon_energy_below_which_half_of_lambda_lies_meV": 17, "highest_phonon_energy_meV": 32}, "structure": {"cell": {"a": 6.646, "c": 4.047}, "sites": [["Sc", "3f", 0.4088, 0, 0], ["Ir", "1a", 0, 0, 0], ["Zn", "3g", 0.7581, 0, 0.5], ["Ge", "2d", "1/3", "2/3", 0.5]], "relaxed_in": "r²SCAN", "starting_structure": "a guess, made by putting other elements into another crystal's structure, and relaxing or resizing it with learned potentials"}, "ground_state": {"method": "r²SCAN", "program": "dft", "energy_above_hull_meV_per_atom": 0, "magnetic_order": "none"}, "notes_on_the_results": {"notes": ["The density of states is averaged over much less than 0.1 eV, and a mean over that range differs from it.", "The anisotropic transition temperature is from equations that let the gap vary over the Fermi surface, and follow the density of states away from the Fermi level. At a quarter of that temperature, the middle 90% of the states at the Fermi level have gaps of 0.067 to 0.175 meV, a spread of 86% of their mean. With a transition under 1 K, that spread is unsure, and isn't among the values.", "With an eighth of the points on the mesh for the Fermi surface, λ comes out within 1%, and the transition within 0.1 K. The full mesh's density of states is within 3% of the converged one. The phonons' own mesh wasn't refined. At q = (0, 0, 0.5) and q = (0.5, 0, 0.5) in the reciprocal axes of the cell that is given, where a distortion would double the primitive cell, the phonons are merely interpolated, so an instability there could be missed."]}, "run_times": {"this_property": ["r²SCAN single point, 2 runs (9 atoms): 17 s (96 k-points) and 28 s (768 k-points) on 4 vCPUs (Intel Xeon).", "r²SCAN relaxation (9 atoms, 324 k-points, 2 steps): 19 s on 4 vCPUs (Intel Xeon).", "r²SCAN DFPT electron–phonon coupling with its ground state, Boltzmann resistivity and Eliashberg equations (9 atoms, 324 k-points, 12-point q-mesh, 6,144-point fine k- and q-mesh): 5.1 min on 60 vCPUs (AMD EPYC).", "Together these used 5.2 vCPU-hours."]}}